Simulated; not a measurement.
{"formula": "Cs2Li4BiSb", "space_group": "Pmm2", "property": "band gap", "method": {"name": "HSE06, without phonons or spin–orbit coupling, but for the values that name the coupling", "program": "dft", "known_error": "In our tests on 56 compounds of Tl, Pb or Bi, HSE06 without spin–orbit coupling missed the measured gap by 0.5 eV on average, and was usually too wide."}, "notes": ["The change that spin–orbit coupling makes to the gap is from HSE06 made self-consistent with it.", "In our tests on 16 gaps under 4 eV, HSE06 with the coupling was 0.2 eV narrower than measured on average, and it can be 1 eV narrower in an ionic crystal."], "values": {"band_gap_eV": 1.16, "gap_type": "direct", "valence_top_at": "Γ", "conduction_bottom_at": "Γ", "least_direct_gap_eV": 1.16, "band_gap_with_spin_orbit_eV": 0.95, "least_direct_gap_with_spin_orbit_eV": 0.95}, "structure": {"cell": {"a": 4.842, "b": 7.527, "c": 7.05}, "sites": [["Cs", "1a", 0, 0, 0], ["Cs", "1d", 0.5, 0.5, 0.2033], ["Li", "2g", 0, 0.1843, 0.5167], ["Li", "2h", 0.5, 0.3096, 0.6789], ["Bi", "1b", 0, 0.5, 0.7445], ["Sb", "1c", 0.5, 0, 0.4604]], "relaxed_in": "r²SCAN+rVV10", "starting_structure": "a calculated one from the Open Quantum Materials Database"}, "ground_state": {"method": "r²SCAN+rVV10", "program": "dft", "energy_above_hull_meV_per_atom": 0, "band_gap_eV": 0.97, "band_gap_with_spin_orbit_eV": 0.8, "magnetic_order": "none"}, "notes_on_the_results": {"notes": ["The coupling changes the ground state's gap by at most a third, and on average narrows its direct gaps by under a third of the least one, so the bands are taken not to be inverted by it."]}, "run_times": {"this_property": ["HSE06 single point with band energies, 3 runs (8 atoms): from 16 s (16 k-points, bands at 1 k-point) to 25 s (36 k-points, bands at 3 k-points) on 16 vCPUs (Intel Xeon), summing to 64 s.", "HSE06+SOC single point (8 atoms, 36 k-points): 53 s on 16 vCPUs (Intel Xeon).", "Together these used 31 vCPU-minutes."]}}